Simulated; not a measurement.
{"formula": "Y2Mn5B4", "space_group": "Fmmm", "property": "Bader charges", "method": {"name": "r²SCAN, with Bader's analysis of the density", "program": "our DFT code", "known_error": "In our tests on over 100 crystals, our DFT code's and VASP's mean charges of an element differed by 0.01 e in the median, and by about 0.3 e at most, in perchlorates, where our DFT code's match a calculation with all the electrons."}, "notes": ["Sites are numbered by element in the order of the structure's list, and are given only where an element's atoms differ by 0.05 e or more.", "A Bader charge is not an oxidation state: in a salt it's usually smaller, and in an alloy it also counts how the atoms share the space.", "Our own script averages the atoms' charges, and gives any maximum of the density on a bond between two like atoms of a non-metal or metalloid to those atoms.", "Electrons between the atoms, as in an electride, count as an atom's unless the density has a maximum there.", "The remaining notes are on the crystal's structure and ground state.", "r²SCAN can give a metal moments that are too large, or that the real one lacks, and can choose the wrong order."], "structure": {"cell": {"a": 5.199, "b": 9.719, "c": 10.984}, "sites": [["Y", "8i", 0, 0, 0.351], ["Mn", "4a", 0, 0, 0], ["Mn", "8e", 0.25, 0.25, 0], ["Mn", "8f", 0.25, 0.25, 0.25], ["B", "16m", 0, 0.156, 0.1352]], "relaxed_in": "r²SCAN", "starting_structure": "a calculated one from the Open Quantum Materials Database"}, "values": {"mean_charges_e": {"Y": 1.66, "Mn": 0.26, "B": -1.15}, "charges_of_unlike_sites_e": {"Mn1": 0.19, "Mn2": 0.29, "Mn3": 0.25}, "mean_basin_volumes_Å3": {"Y": 14.6, "Mn": 12.3, "B": 12.1}}, "ground_state": {"method": "r²SCAN", "program": "our DFT code", "energy_above_hull_meV_per_atom": 89, "magnetic_order": "ferromagnetic"}, "run_times": {"this_property": ["Our DFT code, r²SCAN single point with Bader charges (11 atoms, 768 k-points, spin-polarised): 29 s on 16 vCPUs (AMD EPYC)."]}}